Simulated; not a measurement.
{"material": "amorphous Al₅₆Hf₄₄ oxynitride with 45% N", "nominal_atomic_percent": {"Al": 23.29, "Hf": 18.3, "N": 26.28, "O": 32.12}, "how_its_cells_were_made": "The learned potential PET-MAD-S 1.6 cooled 6 melts of about 101 atoms (starting temperature 3600 to 4500 K) at 80 to 98 K/ps, with its pressure corrected to DFT's, to 45% of their starting temperature, and then to 300 K in a few ps. VASP, in r²SCAN+rVV10 without spin, then relaxed each glass's atoms and volume at 0 K. Springs kept the hot anions from pairing. So fast a quench leaves more disorder than a real glass has, and the composition may really crystallise or unmix.", "cells": 6, "density": {"method": "The volume that VASP's r²SCAN+rVV10 gave after the learned potential's quench.", "known_error": "It was 4% from the measured density (root mean square) in 45 oxide glasses and dense films.", "g_per_cm3": 6.75}, "thermal_conductivity": {"method": "Calculated by the harmonic theory of Allen and Feldman, in r²SCAN+rVV10 without spin, by our plane-wave PAW DFT code. That relaxed each cell's atoms again at its volume, to 0.003 eV/Å, and found its force constants by perturbation theory, at 500 eV and Γ. They were interpolated to 4×4×4 wavevectors, with the long-ranged forces of the Born charges. A mode's diffusivity sums its couplings to the others by the heat flux, and we gave that sum's delta function a Gaussian's standard deviation of 1.3 to 1.4 meV, which is four spacings of the lower half of the modes. The modes have Bose–Einstein statistics, and the structure is frozen at every temperature. Anharmonicity, the long free paths of sound waves, any electrons' heat and a film's interfaces are left out.", "known_error": "It usually reads low, and it failed its check on films. For about 55 bulk oxide glasses at room temperature, it gave a median 0.8 of the measured value, and 0.65 to 1.1 for eight in ten. About a quarter of those were measured as diffusivities, which we multiplied by our own heat capacities. For 19 oxide and nitride films the median was 0.8 too, but that range was 0.5 to 1.6, and it predicted the changes between one laboratory's films no better than assuming none. In–Zn and In–Ga–Zn oxides read 0.45 to 0.75, and no oxide of Hf or Zr could be checked. Other temperatures are nearly unchecked, and the cold values can be much lower still, as Si₃N₄'s was at 100 K.", "numerical_tests": "In tests on three to fourteen oxide cells each, other k-points, a higher cutoff or HSE06 moved the value at 300 K by under 2%. Twice the atoms moved Al₂O₃'s by 2%, and SiO₂'s by −1 ± 8%. VASP's force constants, with our own sum, agreed within 3% in two cells.", "at_300_k_w_per_m_k": 0.853, "its_standard_error_over_the_cells": 0.02, "by_cell_at_300_k_w_per_m_k": {"1": 0.836, "2": 0.836, "3": 0.846, "4": 0.807, "5": 0.875, "6": 0.92}, "thermal_diffusivity_at_300_k_mm2_per_s": 0.35, "by_temperature_w_per_m_k": {"100 K": 0.349, "150 K": 0.522, "200 K": 0.663, "250 K": 0.772, "300 K": 0.853, "400 K": 0.96, "500 K": 1.02, "600 K": 1.06}}, "minimum_thermal_conductivity": {"method": "Cahill and Pohl's formula, for comparison, with the speeds of sound from Voigt's averages of VASP's r²SCAN+rVV10 elastic constants. For those a learned potential proposed how the ions follow a strain.", "known_error": "For about 75 oxides and nitrides, the value at 300 K was a median 1.0 times the measured one, and 0.7 to 1.6 for eight in ten. Such cells' Young's moduli average about a fifth under the measured ones, so the speeds are probably a tenth low.", "longitudinal_and_transverse_speeds_km_per_s": [5.96, 3.17], "at_300_k_w_per_m_k": 1.1, "at_high_temperature_w_per_m_k": 1.3}, "thermodynamics": {"method": "Our harmonic sums over the same r²SCAN+rVV10 modes of our DFT code, at constant volume.", "known_error": "They weren't checked against measurements. They leave out anharmonicity, expansion, the glass transition and the configurational entropy.", "heat_capacity_j_per_g_k": {"100 K": 0.129, "150 K": 0.204, "200 K": 0.269, "250 K": 0.321, "300 K": 0.361, "400 K": 0.416, "500 K": 0.448, "600 K": 0.468}, "vibrational_entropy_at_300_k_j_per_k_and_mole_of_atoms": 16.5, "zero_point_energy_mev_per_atom": 80.5}, "vibrations": {"method": "Our sums over the same harmonic r²SCAN+rVV10 modes and Allen–Feldman diffusivities of our DFT code, with the cells pooled. A participation ratio is 1 where all atoms share a mode's energy equally.", "known_error": "They weren't checked against measurements. In four cells of various glasses, VASP's wavenumbers agreed within about 5 cm⁻¹ (root mean square). So small a cell describes the lowest band poorly, and overstates a localised mode's participation ratio.", "columns": ["per cent of the modes", "their mean diffusivity in mm²/s", "per cent of the conductivity at 300 K", "their mean participation ratio at Γ", "per cent of the infrared intensity at Γ, by the Born charges of every cell"], "by_wavenumber_per_cm": {"0 to 50": [0.9, 1.184, 4.3, 0.11, 0.0], "50 to 100": [5.8, 0.467, 11.0, 0.16, 0.6], "100 to 150": [7.9, 0.338, 10.7, 0.18, 1.2], "150 to 200": [6.9, 0.33, 8.8, 0.29, 2.3], "200 to 250": [6.6, 0.349, 8.6, 0.37, 3.5], "250 to 300": [6.3, 0.38, 8.5, 0.39, 4.0], "300 to 350": [6.7, 0.379, 8.5, 0.4, 6.5], "350 to 400": [6.4, 0.376, 7.7, 0.39, 7.0], "400 to 450": [6.7, 0.343, 6.8, 0.37, 7.5], "450 to 500": [6.5, 0.318, 5.7, 0.37, 8.8], "500 to 550": [6.2, 0.303, 4.7, 0.34, 9.9], "550 to 600": [5.9, 0.276, 3.7, 0.31, 13.0], "600 to 650": [5.4, 0.273, 3.0, 0.29, 9.6], "650 to 700": [4.9, 0.266, 2.4, 0.27, 7.6], "700 to 750": [4.8, 0.254, 2.0, 0.26, 6.4], "750 to 800": [4.7, 0.252, 1.7, 0.22, 5.0], "800 to 850": [3.8, 0.238, 1.2, 0.18, 3.5], "850 to 900": [2.5, 0.196, 0.6, 0.13, 2.3], "900 to 950": [1.0, 0.159, 0.2, 0.07, 1.0], "950 to 1000": [0.2, 0.049, 0.0, 0.02, 0.3]}}, "dielectric_response": {"method": "Perturbation theory in r²SCAN+rVV10 by our DFT code, on a shifted 2×2×2 mesh, with the ions' part from the harmonic modes at Γ. One soft mode can dominate that part in a cell, so these are medians over every cell.", "known_error": "These weren't themselves checked against measurements. In 356 oxide cells both constants were a median 2% above those of a method in VASP, whose static constant erred by about 25% against measured oxides. That one was 1.6 to 1.8 times too high for five of nine films with much La or Zr, and only 0.4 to 0.6 of the four highest measured constants, those of Nb₂O₅, SrTa₂O₆, LaLuO₃ and a bismuth borate.", "electronic_dielectric_constant": 4.62, "static_dielectric_constant": 16.2, "mean_born_charges_e": {"Al": 2.85, "Hf": 4.53, "N": -2.84, "O": -2.35}}, "run_times": ["r²SCAN+rVV10 relaxation, perturbation theory with a field and Allen–Feldman sums in our DFT code, 6 runs (101 atoms): 546 to 635 s each on 16 vCPUs (AMD EPYC)."]}